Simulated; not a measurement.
{"formula": "BiB3O6", "space_group": "C2", "property": "the bulk modulus, at the volume where the RPA's energy is least", "method": {"name": "the RPA on the bulk modulus, starting from the crystal as relaxed in r²SCAN", "program": "VASP 6.6.1; our DFT code", "by_quantity": ["bulk modulus: RPA; Reuss's bound; only a stand-in for this quantity"], "in_general": "Exact exchange plus correlation in the random-phase approximation (RPA), on r²SCAN's orbitals, at five volumes, without vibrations. The ground state's own method gives the curve's shape. Against measurements listed by Goldzak et al. (2022) and Levämäki et al. (2014), it missed on average by 2% for seven simple insulators, 4% for ten nonmagnetic transition metals and 7% for five soft metals. r²SCAN missed by 3, 8 and 6%. VASP gives the exchange and correlation energies, or our DFT code for a soft metal, and in a check the other repeats them. Our own scripts choose the cells, combine and extrapolate the runs, and fit the curve.", "caveats": ["The error is judged from the energies' scatter and their changes with the settings, and from the error of the volume, on which a modulus depends steeply. It leaves out the RPA's own error."]}, "notes": ["VASP calculated the energy by the RPA, with exact exchange, on r²SCAN's orbitals, at 9.31, 10.28, 11.37, 12.56 and 13.88 Å³ per atom. The cell's shape changes as it does under a slight pressure in r²SCAN. At each volume, r²SCAN relaxed the atoms.", "The error is judged from the energies' scatter and their changes with the settings, and from the error of the volume, on which a modulus depends steeply. It leaves out the RPA's own error. The calculations went as far as 32 k-points."], "values": {"bulk_modulus_by_the_RPA_in_GPa": "28 (Reuss's bound; only a stand-in for this quantity)"}, "structure": {"cell": {"a": 7.09, "b": 5.077, "c": 6.545, "beta": 105.25}, "sites": [["Bi", "2a", 0, 0, 0], ["B", "2b", 0, 0.7144, 0.5], ["B", "4c", 0.2485, 0.5585, 0.3052], ["O", "4c", 0.0927, 0.8894, 0.6829], ["O", "4c", 0.1477, 0.5486, 0.4519], ["O", "4c", 0.2084, 0.7034, 0.1227]], "relaxed_in": "r²SCAN", "starting_structure": "a measured one from the Crystallography Open Database"}, "notes_on_the_results": {"notes": ["Bulk modulus by the RPA: 28 ± 2 GPa, at zero pressure and without vibrations. That is at 11.15 Å³ per atom, where its energy is least.", "From the same cells r²SCAN gives 28 GPa, at its own 11.37 Å³ per atom, and 29 at the RPA's volume.", "Both methods' values here are for a cell whose shape is free, which is Reuss's bound. This crystal yields unevenly, so in r²SCAN Hill's mean, which a ground state's stiffness gives, is about 79% higher. That difference comes from the definition, and not from the method.", "At those volumes the RPA's energy lies 44, 6, 0, 15 and 67 meV per atom above the lowest of them, and r²SCAN's figures are 54, 11, 0, 11 and 59.", "r²SCAN's curve is scaled and tilted to fit the RPA's energies, which scatter about it by 0.4 meV per atom. The symmetry is kept, so nothing here tests whether the crystal is stable."], "on_the_method": {"uncertainty_of_the_calculation": {"bulk modulus": "1.8 GPa"}}}, "run_times": {"this_calculation": ["Our DFT code, r²SCAN relaxation in a fixed cell, 9 runs (10 atoms, 384 k-points): from 19 s (3 steps) to 1.9 min (9 steps) on 16 vCPUs, summing to 7.6 min."]}}